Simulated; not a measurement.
{"formula": "AgZnGaS3", "space_group": "Cm", "property": "point defect", "of": {"defect": "S vacancy", "site": ["S", "2a", 0.4986, 0, 0.6981]}, "method": {"name": "HSE06 supercell at one k-point, with the atoms held where r²SCAN left them after a search in PBEsol, and corrected for its size", "program": "VASP 6.6.1, with our DFT code for the band gap and the permittivities, and pydefect 0.10.1 for the correction", "known_error": "Seven anion vacancies' levels were 0.5 eV from measured ones on average."}, "notes": ["Charges from +2 to 0 were calculated, in a supercell of 48 atoms whose images lie 9.5 Å apart. There, at one mean-value k-point, away from Γ, VASP relaxed nine defect structures with PBEsol, and then, with r²SCAN, the best at each charge that the defect held. A relaxation stops, often at its first step in the second functional, once it is predicted to gain under 4 meV more in the first or 8 meV in the second, and that gain is counted. One that runs out of steps may have up to 50 meV left. The size correction (after Kumagai and Oba) uses a static permittivity of 8.6 to 9.4 by axis. Of three sites it is on the one that is lowest at a charge of +2, by 0.50 and 0.73 eV in PBEsol. Its other charges were started only there, and on another site its levels may differ.", "The remaining notes are on the crystal's structure and ground state.", "r²SCAN puts Cu's and Ag's filled d levels too high, so such a compound's gap is typically 0.6 to 1.1 eV too narrow, and can close."], "caution": "Some of these results are doubtful; see the notes after them.", "structure": {"cell": {"a": 12.933, "b": 3.798, "c": 5.666, "beta": 115.86}, "sites": [["Ag", "2a", 0, 0, 0], ["Zn", "2a", 0.3326, 0, 0.3155], ["Ga", "2a", 0.6638, 0, 0.6643], ["S", "2a", 0.1777, 0, 0.4378], ["S", "2a", 0.4986, 0, 0.6981], ["S", "2a", 0.8182, 0, 0.0662]], "relaxed_in": "r²SCAN", "starting_structure": "a calculated one, made by putting other elements into a structure from the Materials Project or the Crystallography Open Database and relaxing it with the learned potential PET-OMat"}, "values": {"host_band_gap_eV": 1.93, "stable_charges": [2, 0], "further_charges_may_be_stable": true, "transition_levels": [{"charges": "+2/0", "above_valence_band_eV": 0.45, "below_conduction_band_eV": 1.48}]}, "ground_state": {"method": "r²SCAN", "program": "our DFT code", "energy_above_hull_meV_per_atom": 22, "magnetic_order": "none"}, "notes_on_the_results": {"notes": ["VASP then ran HSE06 on four of the defect's structures and on the perfect cell, with the atoms held. Those are the states that were stable in r²SCAN or might become so, and the hybrid hasn't tested any other charge. The valence-band top is the perfect cell's highest level, moved by r²SCAN's step from its k-point to the true top, and the gap of 1.9 eV is HSE06's by our DFT code.", "As the Fermi level rises through the gap, the defect's charge seems to go from +2 to 0. (+2/0) lies 0.45 eV above the valence-band top and 1.48 eV below the conduction-band bottom. It takes more than one electron at once (negative U), and there the charge +1 lies 0.38 eV higher. No negative state was found to be stable in the gap.", "Counting from the valence-band top, the study from r²SCAN's energies, in the same gap, has (+2/0) at 0.34 eV.", "At a charge of +2, its nearest Ga (at first 2.23 Å away) moves about 0.75 Å outwards, its nearest Zn (at first 2.29 Å away) moves about 0.65 Å outwards, and its 2 nearest Ag (at first 2.55 Å away) move about 0.5 Å outwards. At a charge of 0, its nearest Ga (at first 2.23 Å away) moves about 0.5 Å inwards, its nearest Zn (at first 2.29 Å away) moves about 0.6 Å outwards, and its 2 nearest Ag (at first 2.55 Å away) move about 0.8 Å inwards.", "No run was made at a negative charge, since the search stops where PBEsol shows no level of the defect's own for more electrons, so such a state isn't ruled out.", "The study in r²SCAN has these doubts, which the hybrid hasn't tested. A separate search, for the crystal's doping limits, found this defect lower, with a formation energy at the valence-band top of 3.19 eV at a charge of −1, though perhaps on another site. So a stable charge or a level may be missing or wrong here."]}, "run_times": {"this_property": ["Our DFT code, r²SCAN single point (6 atoms, 64 k-points): 4 s on 4 vCPUs (AMD EPYC 9R45).", "Our DFT code, HSE06 single point with band energies (6 atoms, 135 k-points, bands at 1 k-point): 69 s on 16 vCPUs (Intel Xeon).", "Our DFT code, r²SCAN single point with band energies (6 atoms, 135 k-points, bands at 4 k-points): 13 s on 4 vCPUs (Intel Xeon).", "Our DFT code, r²SCAN DFPT Γ-point phonons, permittivity and Born charges with their ground state (6 atoms, 200 k-points, 1,372-point k-mesh for the density and further k-points of its own for the field's response): 49 s on 16 vCPUs (AMD EPYC).", "pydefect, finite-size charge corrections, 14 runs: 2 to 5 s each on 4 vCPUs (AMD EPYC), summing to 39 s.", "Its runs, timed or not, include those on the perfect crystal, and the semilocal search for the defect's structures."]}}